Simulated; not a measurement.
{"formula": "Li4RhHfO6", "space_group": "C2", "property": "band gap", "method": {"name": "HSE06, without phonons or spin–orbit coupling", "program": "dft", "known_error": "In our one test on a magnet of a 4d or 5d metal HSE06's gap was about 2 eV wider than the measured one, and in 44 magnetic insulators of 3d metals it missed by 0.7 eV on average."}, "notes": ["The least direct gap is taken within one spin.", "HSE06's band edges were sought on its k-mesh, at points where the ground state's bands lie at or near their edges, and where its own levels pointed to a narrower gap. So a place that symmetry doesn't fix is usually taken from those bands, and is only rough.", "An atomic sphere holds only a third to three quarters of a 4d or 5d ion's spin.", "Coordinates of k are in the reciprocal axes of the conventional cell.", "The remaining notes are on the crystal's structure and ground state.", "The magnetic orders were compared without spin–orbit coupling, which is strong on Rh, and can change which is lowest.", "r²SCAN can choose the wrong magnetic order, or give one to a crystal that really has none."], "caution": "Some of these results are doubtful; see the notes after them.", "structure": {"cell": {"a": 5.163, "b": 8.975, "c": 5.158, "beta": 108.72}, "sites": [["Li", "2a", 0, 0, 0], ["Li", "2a", 0, 0.3132, 0], ["Li", "2a", 0, 0.6839, 0], ["Li", "2b", 0, 0.1611, 0.5], ["Rh", "2b", 0, 0.8281, 0.5], ["Hf", "2b", 0, 0.4981, 0.5], ["O", "4c", 0.2338, 0.6658, 0.7428], ["O", "4c", 0.2429, 0.8326, 0.2668], ["O", "4c", 0.2423, 0.9863, 0.7355]], "relaxed_in": "r²SCAN", "starting_structure": "a calculated one from the Open Quantum Materials Database"}, "values": {"band_gap_eV": 1.72, "gap_type": "indirect", "valence_top_at": "zone-boundary point k = (0.5, 0.5, 0)", "conduction_bottom_at": "near k = (0.23, 0.77, 0.27)", "least_direct_gap_eV": 1.77, "least_direct_gap_at": "zone-boundary point k = (0.5, 0.5, 0)", "sizes_of_the_largest_moments_within_atomic_spheres_μB": {"Rh": 0.59}}, "ground_state": {"method": "r²SCAN", "program": "dft", "energy_above_hull_meV_per_atom": 29, "band_gap_eV": 0.26, "band_gap_with_spin_orbit_eV": 0.26, "magnetic_order": "ferromagnetic", "kind_of_order_is_decided_in_this_method": false}, "notes_on_the_results": {"notes": ["Both edges belong to the minority spin.", "HSE06 can hold up moments and open a false gap in a compound of a 4d or 5d metal that is really a metal, as many ruthenates and molybdates are.", "The remaining notes are on the crystal's structure and ground state.", "The magnetic order is undecided, since an order that lay near or below parallel spins in rougher runs has no final run on this structure.", "A distortion to a lower symmetry strains the crystal by up to 0.3% and shifts atoms by up to 0.04 Å, which is averaged out in the structure that is given."]}, "run_times": {"this_property": ["HSE06 single point with band energies, 2 runs (12 atoms, 4×4×4 k-mesh, spin-polarised): 53 s (bands at 6 k-points) and 72 s (bands at 7 k-points) on 16 vCPUs (Intel Xeon)."]}}